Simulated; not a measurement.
{"formula": "MgMnCrS4", "space_group": "C2/c", "property": "Bader charges", "method": {"name": "r²SCAN, with Bader's analysis of the density", "program": "our DFT code", "known_error": "In our tests on over 100 crystals, our DFT code's and VASP's mean charges of an element differed by 0.01 e in the median, and by about 0.3 e at most, in perchlorates, where our DFT code's match a calculation with all the electrons."}, "notes": ["A Bader charge is not an oxidation state: in a salt it's usually smaller, and in an alloy it also counts how the atoms share the space.", "Our own script averages the atoms' charges, and gives any maximum of the density on a bond between two like atoms of a non-metal or metalloid to those atoms.", "The remaining notes are on the crystal's structure and ground state.", "r²SCAN can choose the wrong magnetic order, or give one to a crystal that really has none."], "caution": "The crystal's structure or ground state is in some doubt; see the notes after the results.", "structure": {"cell": {"a": 9.916, "b": 10.181, "c": 7.207, "beta": 132.79}, "sites": [["Mg", "4e", 0, 0.378, 0.25], ["Mn", "4c", 0.25, 0.25, 0], ["Cr", "4a", 0, 0, 0], ["S", "8f", 0.0087, 0.2366, 0.99], ["S", "8f", 0.224, 0.0123, 0.9604]], "relaxed_in": "r²SCAN", "starting_structure": "a calculated one from the Materials Project"}, "values": {"mean_charges_e": {"Mg": 1.67, "Mn": 1.37, "Cr": 1.45, "S": -1.12}, "mean_basin_volumes_Å3": {"Mg": 6.4, "Mn": 10.2, "Cr": 9.8, "S": 26.8}}, "ground_state": {"method": "r²SCAN", "program": "our DFT code", "energy_above_hull_meV_per_atom": 46, "magnetic_order": "antiferromagnetic"}, "notes_on_the_results": {"notes": ["The remaining notes are on the crystal's structure and ground state.", "The crystal's relaxation began in space group Imma with 14 atoms in the primitive cell, and didn't keep that symmetry.", "Against the structure on which the magnetic orders were first compared, the lowest one's relaxation strains the crystal by up to 4.0% and shifts atoms by up to 0.11 Å.", "Calculated moments can open a gap as narrow as this crystal's in one that is really a metal, as r²SCAN's do in TaSe₂, though a real gap may also be wider."]}, "run_times": {"this_property": ["Our DFT code, r²SCAN single point with Bader charges (14 atoms, 144 k-points, spin-polarised): 57 s on 16 vCPUs (AMD EPYC)."]}}